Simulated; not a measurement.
{"material": "amorphous Ga₂O₃", "defect": "Ca in place of Ga", "method": "These results are calculated by density functional theory, in the hybrid HSE06 unless a key names another functional. The film is modelled by 6 periodic cells, with no surface, which were chosen from 8 for a low energy and a wide gap. First the learned potential PET-MAD-S 1.6 quenched them from the melt at about 50 K/ps, with springs to keep hot anions from pairing. r²SCAN then aged each by keeping whichever of over 100 local disturbances lowered it, and r²SCAN+rVV10 relaxed it to zero stress. Plain r²SCAN then relaxed its atoms once more. Each site is a random Ga atom of a cell. The film only relaxes about the defect, and isn't melted or annealed with it, so an impurity that was there during growth may be bonded otherwise. Our plane-wave PAW DFT code relaxed each charge at fixed volume and spin, first in r²SCAN (500 eV) from distorted starts and from the neighbouring charges' structures, and then in HSE06 (450 eV) from the best of those, at the k-point (¼, ¼, ¼), with Γ too for the band edges. Spin–orbit coupling and zero-point motion are left out. Charged cells have Kumagai and Oba's correction, and vertical levels that of Gake et al., both in our own code, with the film's dielectric constants from perturbation theory in r²SCAN, at Γ in one to three of its cells.", "known_error": "In our tests, mostly on vacancies, H and main-group guests in oxides and nitrides, a site's thermodynamic level in HSE06 moved by 0.05 eV in VASP at the same structures (root mean square), by 0.2 in a cell four times as large, and by 0.2 with 60% more starts, which moved a mean of six sites by 0.1. Most hardly moved, and a few by 1 eV or more. Those starts moved HSE06's vertical levels by 0.4 eV, and formation energies in both HSE06 and r²SCAN by 0.2, apart from two sites in Si₃N₄. Where we compared them, HSE06's gaps of such cells lay from about 1.5 eV under measured ones (SiO₂ and AlN) to about 1 over (Nb₂O₅), so whether a level near an edge is in a real film's gap isn't settled.", "check_against_measurements": "In HSE06, eleven vertical levels in amorphous oxides were 0.9 eV from measured absorption, photoemission and detrapping energies (root mean square), which misses our bar of 0.6, though an absorption also has the attraction that these leave out. The error in a change was 1.2 eV, against 2.1 for predicting none. HSE06's thermodynamic levels in two silicate glasses failed against redox potentials in melts: under 80% of pairs were in order, and changes were worse than predicting none. A melt compensates each charge and these cells don't, and the errors follow the defect's charge, by about 1 eV for each unit.", "definitions": "A level is the Fermi level at which two relaxed charges are equal in energy, whatever barrier lies between them. A vertical level keeps the atoms of its first charge, and has no attraction between electron and hole. Each method's edges are its own highest filled and lowest empty levels of the same cell with nothing added. They can be tail states, and they and the film's own traps can lie on the miscoordinated atoms that a fast quench leaves. U is the level at which a charge gains an electron less that at which it loses one. It is given only at sites where every carrier is on or beside the defect, and the spin on the Ca changes in both steps with no bond between anions made or broken, so its mean needn't be the difference of the mean levels. A carrier counts as spread if under about half of it lies in a sphere of 15 atoms' volume. So small a cell can't hold a shallow, hydrogen-like state. A state with no unpaired electron is spin-restricted. Each method has its own state of each charge, which is the lowest that it found, except that one with a spread carrier has to be 0.7 eV lower to count, and one with a carrier trapped elsewhere 0.5 eV. Charges that weren't tried can be lower, as the film itself can trap further carriers. A bond is any contact within 0.45 Å of the covalent radii's sum that no third atom bridges at over 80°. Formation energies have the Fermi level at the method's own valence edge, and exchange atoms with fcc Ca and α-Ga. They leave out what the glass itself gained, where undoing the defect shows a gain. If the Ca held all the change, its formal valence would be the charge plus 3.", "charges_tried": ["0", "−1"], "sites": 6, "levels": [{"charges": "0/−1", "above_valence_edge_in_hse06_ev": {"mean": 1.08, "standard_deviation": 0.31, "sites": 6}, "below_conduction_edge_in_hse06_ev": {"mean": 2.67, "standard_deviation": 0.25, "sites": 6}, "above_valence_edge_by_site_in_hse06_ev": [1.29, 1.1, 1.52, 0.79, 1.07, 0.7], "above_valence_edge_where_all_carriers_are_on_or_beside_the_defect_in_hse06_ev": {"mean": 1.02, "standard_deviation": 0.37, "sites": 4}, "above_valence_edge_in_r2scan_ev": {"mean": 0.36, "standard_deviation": 0.29, "sites": 6}, "notes_on_hse06": ["At 4 of the 6 sites the spin changes on the atoms beside the Ca, and hardly on the Ca itself.", "At 2 of the 6 sites a carrier lies mainly on the film's atoms beyond the defect's first neighbours at charge 0, in a trap that the film has anyway or that the defect made."]}], "vertical_levels": [{"from_charge": "0", "to_charge": "−1", "above_valence_edge_in_hse06_ev": {"mean": 2.67, "standard_deviation": 0.39, "sites": 4}, "below_conduction_edge_in_hse06_ev": {"mean": 1.06, "standard_deviation": 0.35, "sites": 4}, "above_valence_edge_by_site_in_hse06_ev": [null, null, 2.99, 2.54, 2.98, 2.18], "notes_on_hse06": ["At 2 of the 6 sites there is no value, as a carrier lay away from the defect, the orbital nearest the gap wasn't the defect's, the changed state wasn't found on it, or a calculation failed. The mean leaves such sites out."]}, {"from_charge": "−1", "to_charge": "0", "above_valence_edge_in_hse06_ev": {"mean": 0.16, "sites": 1}, "below_conduction_edge_in_hse06_ev": {"mean": 3.63, "sites": 1}, "above_valence_edge_by_site_in_hse06_ev": [null, null, 0.16, null, null, null], "notes_on_hse06": ["At 5 of the 6 sites there is no value, as a carrier lay away from the defect, the orbital nearest the gap wasn't the defect's, the changed state wasn't found on it, or a calculation failed. The mean leaves such sites out."]}], "states_in_hse06": [{"charge": "0", "sites_by_where_its_carriers_lie": {"on or beside the defect": 4, "some trapped elsewhere in the film": 2}, "sites_where_it_is_the_lowest_of_the_charges_tried_somewhere_in_the_gap": 6, "sites_by_unpaired_electrons": {"1": 6}, "sites_by_element_with_most_spin": {"O": 6}, "the_guests_spin_and_bonds_are_of": "the 4 of these sites with no carrier elsewhere", "spin_on_the_added_Ca_where_the_state_has_unpaired_electrons": {"mean": 0.0, "standard_deviation": 0.0, "sites": 4}, "bonds_of_the_added_Ca": {"O": {"mean_number": 5.8, "mean_length_angstrom": 2.32}}, "formation_energy_in_r2scan_ev": {"mean": 0.05, "standard_deviation": 0.46, "sites": 6}}, {"charge": "−1", "sites_where_it_is_the_lowest_of_the_charges_tried_somewhere_in_the_gap": 6, "sites_by_unpaired_electrons": {"0": 6}, "bonds_of_the_added_Ca": {"O": {"mean_number": 5.3, "mean_length_angstrom": 2.28}}, "formation_energy_in_r2scan_ev": {"mean": 0.41, "standard_deviation": 0.64, "sites": 6}}], "film": {"cells": 6, "atoms_in_a_cell": {"Ga": 42, "O": 63}, "atoms_of_all_its_cells_by_number_of_bonds_in_r2scan": {"Ga": {"4": 111, "5": 120, "6": 21}, "O": {"2": 10, "3": 322, "4": 46}}, "density_in_r2scan_rvv10_g_per_cm3": 5.35, "static_dielectric_constant_in_r2scan": 11.3, "electronic_dielectric_constant_in_r2scan": 3.55, "gap_in_hse06_ev": 3.75, "gap_in_r2scan_ev": 2.55, "cells_found_to_trap_one_hole_stably_with_nothing_added_in_hse06": "6 of 6", "level_of_that_hole_above_valence_edge_in_hse06_ev": {"mean": 0.84, "standard_deviation": 0.19, "sites": 6}, "cells_found_to_trap_one_electron_stably_with_nothing_added_in_hse06": "0 of 6"}, "run_times": ["a batch of r²SCAN relaxations in our DFT code, 56 runs (105 atoms): 14 to 680 s each on 16 vCPUs (AMD EPYC, Intel Xeon).", "a batch of r²SCAN single points in our DFT code, 6 runs (105 atoms): 9 to 13 s each on 16 vCPUs (AMD EPYC).", "a batch of HSE06 relaxations in our DFT code, 26 runs (105 atoms): 82 to 2,207 s each on 16 vCPUs (AMD EPYC).", "a batch of HSE06 single points in our DFT code, 10 runs (105 atoms): 29 to 461 s each on 16 vCPUs (AMD EPYC)."]}